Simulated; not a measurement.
{"formula": "Cu2MgS2", "space_group": "P-3m1", "property": "elastic stiffness", "method": {"name": "r²SCAN, from the stresses under strains of about 1% with the atoms relaxed, at 0 K", "program": "dft", "known_error": "In our tests of r²SCAN on semiconductors and insulators without moments, the bulk modulus was typically 6% from the measured one (167 crystals), and the shear modulus 4%, mostly too high (57)."}, "notes": ["The constants are the independent ones, in Voigt's notation, with x along a and y in the plane of a and b.", "The first three moduli are a polycrystal's, as Hill's means of Reuss's and Voigt's bounds, and they give the sound speeds and the Debye temperature. The hydrostatic bulk modulus is a single crystal's, in the limit of zero pressure. The minimum conductivity is Cahill's estimate of what vibrations alone would carry in the same solid fully disordered, at high temperature, and isn't the crystal's.", "An elastically stable crystal can still have unstable vibrations.", "The remaining notes are on the crystal's structure and ground state.", "r²SCAN puts Cu's and Ag's filled d levels too high, so such a compound's gap is typically 0.6 to 1.1 eV too narrow, and can close."], "values": {"bulk_modulus_GPa": 90.8, "shear_modulus_GPa": 41.0, "young_modulus_GPa": 107, "poisson_ratio": 0.3, "elastically_stable": true, "elastic_constants_GPa": {"C11": 143, "C12": 72.6, "C13": 56.5, "C33": 161, "C44": 43.2, "C14": 3.9}, "density_g_per_cm3": 4.63, "hydrostatic_bulk_modulus_GPa": 90.8, "bulk_modulus_bounds_GPa": [90.8, 90.8], "shear_modulus_bounds_GPa": [40.4, 41.7], "universal_anisotropy_index": 0.16, "bulk_over_shear_modulus": 2.21, "young_moduli_along_x_y_z_GPa": [99.4, 99.4, 132], "linear_compressibilities_along_x_y_z_per_TPa": [3.7, 3.7, 3.61], "longitudinal_sound_speed_km_per_s": 5.61, "transverse_sound_speed_km_per_s": 2.98, "mean_sound_speed_km_per_s": 3.33, "debye_temperature_K": 398, "minimum_lattice_thermal_conductivity_W_per_m_K": 1.0}, "structure": {"cell": {"a": 3.77, "c": 6.277}, "sites": [["Cu", "2d", "1/3", "2/3", 0.3919], ["Mg", "1a", 0, 0, 0], ["S", "2d", "1/3", "2/3", 0.7669]], "relaxed_in": "r²SCAN", "starting_structure": "a calculated one from the Open Quantum Materials Database"}, "ground_state": {"method": "r²SCAN", "program": "dft", "energy_above_hull_meV_per_atom": 61, "magnetic_order": "none"}, "run_times": {"this_property": ["r²SCAN relaxation in a fixed cell for the elastic constants, 4 runs (5 atoms, 288 k-points, 4 steps): 11 to 13 s each on 4 vCPUs (AMD EPYC), summing to 49 s."]}}